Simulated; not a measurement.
{"formula": "SrAg2SnS4", "space_group": "I222", "property": "effective masses", "method": {"name": "r²SCAN without spin–orbit coupling or phonons, as the bare bands' conductivity masses, averaged over each edge's carriers at 300 K", "program": "The DFT code and BoltzTraP2 26.3.1"}, "notes": ["A carrier's mass is the harmonic mean over directions.", "The distance to the next band is the least at one k-point, among the states within 0.1 eV of the edge.", "Coordinates of k are in the reciprocal axes of the conventional cell.", "The remaining notes are on the crystal's structure and ground state.", "r²SCAN puts Cu's and Ag's filled d levels too high, so such a compound's gap is typically 0.6 to 1.1 eV too narrow, and can close."], "caution": "Some of these results are doubtful; see the notes after them.", "values": {"electron_mass_mₑ": 0.32, "electron_masses_by_direction_mₑ": {"along a": 0.22, "along b": 0.35, "along c": 0.48}, "electron_density_of_states_mass_mₑ": 0.32, "effective_density_of_conduction_states_at_300_K_per_cm3": 4.6e+18, "conduction_bottom_at": "Γ", "distance_to_the_next_conduction_band_eV": 1.45, "hole_mass_mₑ": 0.46, "hole_masses_by_direction_mₑ": {"along b": 0.34, "along a": 0.37, "along c": 1.0}, "hole_density_of_states_mass_mₑ": 0.5, "effective_density_of_valence_states_at_300_K_per_cm3": 8.7e+18, "valence_top_at": "zone-boundary point k = (0, 0, 1)", "distance_to_the_next_valence_band_eV": 1.91}, "structure": {"cell": {"a": 6.9, "b": 7.125, "c": 7.824}, "sites": [["Ag", "4i", 0, 0, 0.3083], ["Sr", "2b", 0.5, 0, 0], ["Sn", "2d", 0, 0.5, 0], ["S", "8k", 0.202, 0.306, 0.8227]], "relaxed_in": "r²SCAN", "starting_structure": "a calculated one, made by putting other elements into a structure from the Materials Project or the Crystallography Open Database and relaxing it with the learned potential PET-OMat"}, "ground_state": {"method": "r²SCAN", "program": "dft", "energy_above_hull_meV_per_atom": 0, "magnetic_order": "none"}, "notes_on_the_results": {"notes": ["The gap of these bands, 0.57 eV, is well under HSE06's with spin–orbit coupling, 1.11, so a light band's mass is probably too light."], "on_the_method": {"known_error": "These bands' gap is far from HSE06's, which our tests don't cover, and a light band's mass can then be off by a factor of two or more."}}, "run_times": {"this_property": ["r²SCAN single point with band energies, 2 runs (8 atoms, 5×5×5 k-mesh): 21 s (bands at 58 k-points) and 26 s (bands at 121 k-points) on 4 vCPUs (AMD EPYC).", "r²SCAN single point with band energies, 4 runs (8 atoms, 5×5×5 k-mesh): from 10 s (bands at 158 k-points) to 13 s (bands at 320 k-points) on 16 vCPUs (AMD EPYC), summing to 47 s.", "BoltzTraP2, band interpolation and Boltzmann transport (8 atoms, 2 bands, 482 irreducible k-points): 19 s on 4 vCPUs (AMD EPYC).", "Together these used 17 vCPU-minutes."]}}